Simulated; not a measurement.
{"formula": "SrCuPS4", "space_group": "I-4", "property": "band gap", "method": {"name": "HSE06, without phonons or spin–orbit coupling, but for the values that name the coupling", "program": "dft", "known_error": "In our tests on 80 compounds of Cu or Ag, HSE06 missed the measured gap by 0.35 eV on average, and was usually too narrow."}, "notes": ["HSE06's band edges were sought on its k-mesh, at points where the ground state's bands lie at or near their edges, and where its own levels pointed to a narrower gap. So a place that symmetry doesn't fix is usually taken from those bands, and is only rough.", "Coordinates of k are in the reciprocal axes of the conventional cell."], "values": {"band_gap_eV": 3.15, "gap_type": "indirect", "valence_top_at": "zone-boundary point k = (0.5, 0.5, 0.5)", "conduction_bottom_at": "near k = (0.83, 0.17, 0)", "least_direct_gap_eV": 3.21, "least_direct_gap_at": "near k = (0.11, 0.78, 0)", "band_gap_with_spin_orbit_eV": 3.14}, "structure": {"cell": {"a": 6.572, "c": 7.772}, "sites": [["Sr", "2a", 0, 0, 0], ["Cu", "2b", 0, 0, 0.5], ["P", "2c", 0, 0.5, 0.25], ["S", "8g", 0.1543, 0.2632, 0.3672]], "relaxed_in": "r²SCAN+rVV10", "starting_structure": "a calculated one from the Alexandria database"}, "ground_state": {"method": "r²SCAN+rVV10", "program": "dft", "energy_above_hull_meV_per_atom": 114, "band_gap_eV": 2.21, "magnetic_order": "none"}, "notes_on_the_results": {"notes": ["The gap with spin–orbit coupling is HSE06's, less the 0.01 eV that the coupling takes from the gap in r²SCAN on this structure."]}, "run_times": {"this_property": ["HSE06 single point with band energies (7 atoms, 4×4×4 k-mesh, bands at 2 k-points): 22 s on 16 vCPUs (Intel Xeon).", "r²SCAN single point, 2 runs (7 atoms): 7 s (4×4×4 k-mesh) and 15 s (6×6×6 k-mesh) on 4 vCPUs (AMD EPYC).", "r²SCAN single point with band energies, 3 runs (7 atoms, 4×4×4 k-mesh): from 12 s (bands at 49 k-points) to 17 s (bands at 77 k-points) on 4 vCPUs (AMD EPYC), summing to 43 s.", "r²SCAN+SOC single point with band energies (7 atoms, 4×4×4 k-mesh, with a search for the band edges over many further k-points): 17 s on 16 vCPUs (AMD EPYC).", "Together these used 15 vCPU-minutes.", "Of these, the runs added for a study of the band edges with spin–orbit coupling (methods run: r²SCAN, r²SCAN+SOC) used 8.9 vCPU-minutes.", "A calculation may also rest on runs that weren't added for it."]}}